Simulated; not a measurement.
{"formula": "Bi2FeInO6", "space_group": "R3", "property": "lattice thermal conductivity", "of": {"temperature_K": 300}, "method": {"name": "the phonons' Boltzmann equation with three-phonon, four-phonon and isotope scattering but none by spins, and wave-like tunnelling between branches, on forces from r²SCAN+U", "program": "The DFT code, phono3py 4.13 and FourPhonon 1.3, with our own scripts for the force constants", "known_error": "In our test of r²SCAN near 300 K on 7 crystals with such strongly damped phonons, it was typically a factor of 1.4 from the measured value, and mostly too low. None of those was a metal or a magnet, or held hydrogen."}, "notes": ["The crystal is taken as perfectly ordered, and any mixing of its elements on one kind of site, as in a solid solution, would usually lower the conductivity, and greatly if their masses differ widely.", "The conductivity is a mean over directions, for the perfect lattice as it is at 0 K, whether or not that survives to this temperature.", "The force constants were fitted to the forces in 70 randomly displaced supercells, with Born charges found by perturbation theory with PBEsol+U, on the crystal as relaxed in that, with a U of 3.5 eV on Fe.", "The strongest bonds set the cubic forces' share, which says little of a loosely held atom.", "The carriers' medians are weighted by the heat that each mode carries, and that of the free path needn't be the product of the other two. These medians follow whichever modes still carry the heat, so more scattering can raise them.", "Branches are counted from the lowest at each wavevector.", "The phonons' mesh has 729 wavevectors, and a listed mode's share of the heat is that of all its equivalent wavevectors together. The modes nearest Γ also stand for the longer waves that the mesh misses, so their shares, and those of the lowest frequencies, depend on the mesh.", "Tunnelling between branches is in the conductivity, and is left out of the shares of the heat and of the medians.", "An element's sites are numbered in the order in which the structure lists them.", "The heat capacity and the diffusivity too are the vibrations' alone.", "Wavevectors q are in the reciprocal axes of the conventional cell.", "The vibrations are calculated without spin–orbit coupling, which can shift them with such heavy atoms.", "The remaining notes are on the crystal's structure and ground state.", "In our tests on oxides, the gap in r²SCAN with a U missed measured ones by 0.5 eV on average, and was about as often too wide as too narrow.", "r²SCAN+U can choose the wrong magnetic order, or give one to a crystal that really has none."], "caution": "Some of these results are doubtful; see the notes after them.", "values": {"conductivity_W_per_m_K": 2.9, "conductivity_by_axis_W_per_m_K": {"a": 3.0, "b": 3.0, "c": 2.9}, "isotopically_pure_conductivity_W_per_m_K": 3.0, "conductivity_in_100_nm_grains_W_per_m_K": 2.1, "conductivity_by_axis_within_one_100_nm_grain_W_per_m_K": {"a": 2.2, "b": 2.2, "c": 2.0}, "frequency_below_which_heat_is_carried_in_100_nm_grains_cm-1": {"50%": 48, "90%": 171}, "percent_of_heat_by_the_lowest_three_branches_in_100_nm_grains": 74, "lattice_thermal_diffusivity_mm2_per_s": 1.2, "isochoric_heat_capacity_MJ_per_m3_K": 2.55, "heat_carriers": {"median_free_path_nm": 39, "median_speed_km_per_s": 2.3, "median_lifetime_ps": 14, "percent_of_heat_capacity_that_carries_half_the_heat": 0.44}, "frequency_below_which_heat_is_carried_cm-1": {"50%": 39, "90%": 137}, "percent_of_heat_by_frequency_cm-1": {"0 to 25": 10, "25 to 50": 59, "50 to 75": 14, "75 to 100": 6, "100 to 125": 1, "125 to 150": 1, "150 to 175": 3, "175 to 200": 1, "200 to 225": 1, "over 225": 4}, "percent_of_heat_by_branch": {"1": 20, "2": 33, "3": 29, "4": 1, "5": 2, "6": 4, "7 to 30": 10}, "modes_that_carry_the_most_heat": [{"branch": 3, "at": "q = (1/9, 0, 0)", "equivalent_wavevectors": 6, "frequency_cm-1": 36, "speed_km_per_s": 4.7, "lifetime_ps": 21, "percent_of_heat": 8.3}, {"branch": 3, "at": "q = (0, 0, 1/3)", "equivalent_wavevectors": 2, "frequency_cm-1": 34, "speed_km_per_s": 4.1, "lifetime_ps": 57, "percent_of_heat": 6.7}, {"branch": 2, "at": "q = (1/9, 0, 1/3)", "equivalent_wavevectors": 6, "frequency_cm-1": 28, "speed_km_per_s": 2.4, "lifetime_ps": 53, "percent_of_heat": 5.2}, {"branch": 2, "at": "q = (1/9, 0, 0)", "equivalent_wavevectors": 6, "frequency_cm-1": 18, "speed_km_per_s": 2.4, "lifetime_ps": 50, "percent_of_heat": 4.9}, {"branch": 2, "at": "q = (0, 1/9, 1/3)", "equivalent_wavevectors": 6, "frequency_cm-1": 28, "speed_km_per_s": 2.4, "lifetime_ps": 48, "percent_of_heat": 4.4}, {"branch": 3, "at": "q = (0, 1/9, 1/3)", "equivalent_wavevectors": 6, "frequency_cm-1": 48, "speed_km_per_s": 4.2, "lifetime_ps": 13, "percent_of_heat": 3.6}, {"branch": 3, "at": "q = (1/9, 0, 1/3)", "equivalent_wavevectors": 6, "frequency_cm-1": 49, "speed_km_per_s": 4.1, "lifetime_ps": 13, "percent_of_heat": 3.6}, {"branch": 1, "at": "q = (0, 1/9, 1/3)", "equivalent_wavevectors": 6, "frequency_cm-1": 26, "speed_km_per_s": 2.4, "lifetime_ps": 33, "percent_of_heat": 3.1}], "heat_capacity_weighted_anharmonic_linewidth_percent_of_frequency": 5.2, "cubic_forces_at_classical_thermal_displacements_percent_of_harmonic": 16, "four_phonon_percent_of_heat_carrying_phonons_scattering": 14, "tunnelling_percent_of_conductivity": 18}, "structure": {"cell": {"a": 5.732, "c": 14.276}, "sites": [["Bi", "3a", 0, 0, 0], ["Bi", "3a", 0, 0, 0.4986], ["Fe", "3a", 0, 0, 0.2174], ["In", "3a", 0, 0, 0.7186], ["O", "9b", 0.0976, 0.3484, 0.2776], ["O", "9b", 0.0997, 0.7285, 0.7812]], "relaxed_in": "r²SCAN+U (U = 2.5 eV on Fe)", "starting_structure": "a calculated one from the Alexandria database"}, "ground_state": {"method": "r²SCAN+U", "program": "dft", "energy_above_hull_meV_per_atom": 38, "magnetic_order": "antiferromagnetic"}, "notes_on_the_results": {"notes": ["The forces are those of the antiferromagnetic state that was calculated, at 0 K. Its spins then have less symmetry than the crystal, so the fit averages the force constants over their domains, and misses the harmonic forces by 0.7%. Heat that the spins carry is left out, and so is their scattering of phonons. That scattering would lower the lattice's part, above all where the spins are disordered. In our test at 300 K, MnF₂, MnO and MnTe, and NiO and Fe₂O₃ with a U, came out at 0.7 to 1.4 times their measured conductivities, but Cr₂O₃ at 3.4 times.", "The conductivity would be 13% higher without four-phonon scattering, and unchanged in the relaxation-time approximation.", "Our own correction for the longest sound waves, which phono3py's mesh samples poorly, gives 15% of the conductivity.", "The grains' walls are taken to scatter every phonon. The conductivity in grains includes 0.52 W/(m K) of tunnelling, which was calculated again with the walls' scattering added to the modes' widths. The values by axis within one grain include tunnelling.", "Tunnelling isn't calculated again for the mean values without four-phonon scattering and with one isotope of each element, but is held at 0.52 W/(m K).", "By the fitted force constants, the lowest optical mode at Γ is 82 cm⁻¹, moving the atoms mostly perpendicular to c, with 86% of its kinetic energy on Bi (46% on Bi2 and 41% on Bi1); and the lowest mode of the waves that double the cell, at q = (1/2, 0, 1/2), is 49 cm⁻¹, with 68% of its kinetic energy on Bi (38% on Bi1 and 30% on Bi2), 14% on O (10% on O2) and 14% on In. A mode can be low because its atoms are heavy, so these shares needn't show which atom is held most loosely.", "At 300 K its phonons are strongly damped. Heat then also shifts their frequencies, which is left out, and can change the value by a third or more.", "A separate calculation of its harmonic spectrum, by frozen waves, found no imaginary mode at its own wavevectors."]}, "run_times": {"this_property": ["Drawing of randomly displaced supercells: 2 s on 4 vCPUs (AMD EPYC).", "r²SCAN+U single point, 74 runs (spin-polarised): from 15 s (60 atoms, 6 k-points) to 64 s (100 atoms, 2×2×2 k-mesh) on 16 vCPUs, summing to 39 min.", "PBEsol+U single point (20 atoms, 36 k-points, spin-polarised): 22 s on 4 vCPUs (AMD EPYC).", "PBEsol+U single point (20 atoms, 150 k-points, spin-polarised): 33 s on 16 vCPUs (AMD EPYC).", "PBEsol+U relaxation (20 atoms, 36 k-points, spin-polarised, 6 steps): 15 s on 16 vCPUs (AMD EPYC).", "PBEsol+U single point with band energies, 5 runs (20 atoms, 150 k-points, spin-polarised): from 29 s (bands at 15 k-points) to 64 s (bands at 76 k-points) on 16 vCPUs, summing to 3.5 min.", "PBEsol+U DFPT permittivity and Born charges with their ground state (20 atoms, 60 k-points, further k-points of its own for the field's response, spin-polarised): 2.9 min on 16 vCPUs (AMD EPYC).", "phono3py and FourPhonon, phonon Boltzmann transport with three-phonon scattering and randomly sampled four-phonon processes, after a fit of force constants to given forces (10 atoms, 729 three-phonon q-points): 3.9 min on 16 vCPUs (AMD EPYC).", "Together these used 13 vCPU-hours."]}}